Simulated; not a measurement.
{"formula": "Sr2RhZrO6", "space_group": "C2/m", "property": "band gap", "method": {"name": "HSE06, without phonons or spin–orbit coupling", "program": "dft", "known_error": "In our one test on a magnet of a 4d or 5d metal HSE06's gap was about 2 eV wider than the measured one, and in 44 magnetic insulators of 3d metals it missed by 0.7 eV on average."}, "notes": ["The least direct gap is taken within one spin.", "An atomic sphere holds only a third to three quarters of a 4d or 5d ion's spin.", "Coordinates of k are in the reciprocal axes of the conventional cell.", "The remaining notes are on the crystal's structure and ground state.", "Without a U, r²SCAN can turn an insulating oxide or halide with moments into a metal.", "r²SCAN can give a metal moments that are too large, or that the real one lacks, and can choose the wrong order."], "caution": "Some of these results are doubtful; see the notes after them.", "structure": {"cell": {"a": 9.81, "b": 5.664, "c": 5.714, "beta": 125.44}, "sites": [["Sr", "4i", 0.2512, 0, 0.7551], ["Rh", "2a", 0, 0, 0], ["Zr", "2d", 0, 0.5, 0.5], ["O", "4i", 0.2443, 0, 0.3002], ["O", "8j", 0.0294, 0.2451, 0.7848]], "relaxed_in": "r²SCAN", "starting_structure": "a guess, made by putting other elements into another crystal's structure, and relaxing or resizing it with learned potentials"}, "values": {"band_gap_eV": 0.52, "gap_type": "indirect", "valence_top_at": "zone-boundary point k = (1, 0, 0)", "conduction_bottom_at": "Γ", "least_direct_gap_eV": 1.47, "least_direct_gap_at": "zone-boundary point k = (0.5, 0.5, −0.5)", "sizes_of_the_largest_moments_within_atomic_spheres_μB": {"Rh": 0.59}}, "ground_state": {"method": "r²SCAN", "program": "dft", "energy_above_hull_meV_per_atom": 0, "band_gap_eV": 0.0, "magnetic_order": "ferromagnetic"}, "notes_on_the_results": {"notes": ["Both edges belong to the minority spin.", "HSE06 can hold up moments and open a false gap in a compound of a 4d or 5d metal that is really a metal, as many ruthenates and molybdates are.", "The structure was relaxed as a metal's, since r²SCAN leaves it no gap.", "The remaining notes are on the crystal's structure and ground state.", "The crystal's relaxation began in space group P-1 with 10 atoms in the primitive cell, and ended within 0.03 Å of the higher symmetry of space group C2/m.", "The ground state leaves out spin–orbit coupling, which is strong on Rh, and can change or remove the moments, and with them the order and any gap."]}, "run_times": {"this_property": ["HSE06 single point with band energies, 3 runs (10 atoms, 5×5×5 k-mesh, bands at 7 k-points, spin-polarised): 4.5 to 15 min each on 16 vCPUs, summing to 33 min.", "PBEsol+U single point, 8 runs (10 atoms, 3×3×3 k-mesh, spin-polarised): 5 to 26 s each on 4 vCPUs (AMD EPYC), summing to 1.7 min.", "PBEsol+U search for the lowest filling of the orbitals (10 atoms, 3×3×3 k-mesh, spin-polarised, light settings): 34 s on 4 vCPUs (AMD EPYC).", "Together these used 8.8 vCPU-hours."]}}